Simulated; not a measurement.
{"formula": "NiV3O8", "space_group": "C2", "property": "orbital make-up of the electronic states", "method": {"name": "r²SCAN+U (U = 2.4 eV on Ni and 1 eV on V), with Löwdin's projections of the states", "program": "our DFT code", "known_error": "In our tests on eleven compounds of Cr to Ni, VASP's U, which acts on other orbitals than our DFT code's, gave the d states 1 to 9 points more of the valence edge, in one made the lowest empty state another band's, and moved the d states' centre up by up to 0.4 eV and the anion's p down by up to 0.6 in the five where those were compared, while another choice of orbitals often changes a share by 10 to 60% of itself."}, "notes": ["Our DFT code projects the states on free atoms' orbitals, made orthogonal by Löwdin's method, and our own script averages over energy, so counts and shares are approximate.", "A shell's centre is the mean energy of the middle 80% of its filled states, over all its element's atoms, and its marks are the means around their 10% and 90% points. Its count includes its share of the bonds, so a formally empty shell has one too.", "What a shell has below the lowest energy that is counted, as in the 2s bands of N, O and F, is left out, so its count can be short.", "Energies are from the valence-band top, and states are counted down to −12 eV. A shell may have gaps between its marks, so its centre is a mean and needn't be a level. Weight in a distant band can pull a mark far out, and the centre too.", "The U lowers the filled states of the shell that it acts on and raises the empty ones, so these figures depend on its size.", "The shares of the highest filled and the lowest empty state are means over any states that are degenerate with them. Those within 0.3 eV can differ, since a flatter band nearby can outweigh that state.", "The rest of the states lies in shells that aren't named, such as most elements' outer s, or in no orbital, as between the atoms. Most metals' empty p shells aren't projected on, so their neighbours' counts and shares take in part of that weight.", "The remaining notes are on the crystal's structure and ground state.", "In our tests on oxides, the gap in r²SCAN with a U missed measured ones by 0.5 eV on average, and was about as often too wide as too narrow.", "r²SCAN+U can choose the wrong magnetic order, or give one to a crystal that really has none."], "caution": "The crystal's structure or ground state is in some doubt; see the notes after the results.", "structure": {"cell": {"a": 8.132, "b": 7.558, "c": 7.542, "beta": 92.91}, "sites": [["Ni", "2a", 0, 0, 0], ["V", "2b", 0, 0.6321, 0.5], ["V", "4c", 0.1935, 0.327, 0.2481], ["O", "4c", 0.0666, 0.4998, 0.3257], ["O", "4c", 0.0772, 0.1556, 0.1871], ["O", "4c", 0.1679, 0.7672, 0.5732], ["O", "4c", 0.1999, 0.9001, 0.9188]], "relaxed_in": "r²SCAN+U (U = 2.4 eV on Ni and 1 eV on V)", "starting_structure": "a calculated one from the Alexandria database"}, "values": {"filled_shells": {"Ni 3d": {"electrons_per_atom": 8.1, "centre_eV": -4.37, "lower_mark_eV": -6.8, "upper_mark_eV": -2.1}, "V 3d": {"electrons_per_atom": 2.9, "centre_eV": -4.98, "lower_mark_eV": -6.2, "upper_mark_eV": -1.7}, "O 2p": {"electrons_per_atom": 4.8, "centre_eV": -4.32, "lower_mark_eV": -6.1, "upper_mark_eV": -2.4}}, "shares_within_0.3_eV_of_the_valence_band_top_percent": {"V 3d": 72, "O 2p": 25, "Ni 3d": 1, "the rest": 3}, "shares_within_0.3_eV_of_the_conduction_band_bottom_percent": {"V 3d": 74, "O 2p": 19, "Ni 3d": 3, "the rest": 4}, "shares_of_the_highest_filled_state_percent": {"V 3d": 69, "O 2p": 28, "the rest": 2}, "shares_of_the_lowest_empty_state_percent": {"V 3d": 73, "O 2p": 21, "Ni 3d": 3, "the rest": 3}}, "ground_state": {"method": "r²SCAN+U", "program": "our DFT code", "energy_above_hull_meV_per_atom": 117, "magnetic_order": "antiferromagnetic"}, "notes_on_the_results": {"notes": ["The remaining notes are on the crystal's structure and ground state.", "Another structure of this formula, one from the Materials Project in space group Cm, lies 57 meV per atom below the crystal.", "In rougher runs, whose k-points may differ, another magnetic order has nearly the lowest one's energy, and a gap in r²SCAN+U that is about 0.4 eV narrower.", "The electrons with a U may settle in several states, and this is the lowest that a search found in this cell."]}, "run_times": {"this_property": ["Our DFT code, r²SCAN+U single point with density of states (24 atoms, 4×4×4 k-mesh, 448-point k-mesh for the density of states, spin-polarised): 2.7 min on 16 vCPUs (AMD EPYC)."]}}